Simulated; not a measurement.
{"material": "amorphous Ge₃₀As₇S₃₅Te₂₈", "family": "infrared chalcogenide glasses", "design": {"base": "S", "second": "Ge", "second_percent": 30, "third": "As", "third_percent": 7, "fourth": "Te", "fourth_percent": 28}, "nominal_atomic_percent": {"As": 7.0, "Ge": 30.0, "S": 35.0, "Te": 28.0}, "method": "A learned potential (a NEP) cooled 6 melts of about 100 atoms (starting temperature 1200 K) at 0.7 K/ps, under 0.3 GPa, and another, PET-MAD, annealed them. r²SCAN+rVV10 then relaxed each glass's atoms and volume at 0 K. The melts were cooled under a load, which was chosen to bring six trial glasses near their measured densities. So fast a quench leaves more disorder than a real glass has, and the composition may really crystallise or unmix. VASP then calculated the cells in r²SCAN+rVV10 at one k-point, without spin. A cell counts as relaxed if no force is over 0.15 eV/Å. A learned potential proposes how the ions follow a strain or a field, and directions in which it slides are pinned. That can leave one cell's modulus a fifth too high. The moduli are Voigt's averages, an upper bound. Neighbours are counted within 0.4 Å of the sum of their covalent radii but not across four-membered rings, and their means are over the atoms. The mean bond length averages each kind of bond's median. The formation energy is from the elements' crystals and molecules, whose runs had their own cutoff and k-meshes, with no correction. The electrons' responses are plain r²SCAN's. The spectrum is of independent electrons on a finer mesh, with the empty bands raised by HSE06's shift. Tauc's line is fitted where α is 100,000 to 400,000 per cm. The index is at 1550 nm, from that spectrum alone. The index leaves out the defects' absorption, below the Tauc gap or under 0.25 eV in r²SCAN. A nearly gapless cell's index can be a fifth from the others'.", "check_against_measurements": {"summary": "Against measurements on chalcogenide films and glasses, this method's mean error, and its root-mean-square error in a change, were: density 3% low and 4% (32 cases, and 1 with no value); Young's modulus 14% low and 20% (32 cases); index 7% high and 11% (18 cases); dielectric constant κ 4% high and 24% (8 cases, and 2 with no value); Tauc gap 22% low and 29% (27 cases). Over amorphous materials of all sorts, they were 1% high and 2% for 50 bond lengths, and 1% high and 13% for 53 coordination numbers. Between like materials the Tauc gap did no better than predicting no change. There were too few cases to judge dielectric constant κ. No formation energy or thermal conductivity was compared.", "properties": {"density": {"bar": "met", "least_change_taken_as_resolved": "10%"}, "Young's modulus": {"bar": "missed, with an error in a change of 20%, against a bar of 13% and 44% for predicting no change", "least_change_taken_as_resolved": "22%"}, "refractive index": {"bar": "missed, with an error in a change of 11%, against a bar of 3.5% and 22% for predicting no change", "least_change_taken_as_resolved": "13%"}, "mean bond length": {"bar": "missed, with an error in a change of 2.7% among films, against a bar of 2% and 22% for predicting no change", "least_change_taken_as_resolved": "4%"}, "mean coordination number": {"bar": "missed, with an error in a change of 13% (15% among films), against a bar of 10% and 69% for predicting no change", "least_change_taken_as_resolved": "17%"}}, "failed": {"Tauc gap, between like materials": "an error in a change of 29%, against a bar of 9% and 24% for predicting no change"}}, "remarks": ["Tauc's line is fitted to the cells' mean r²SCAN spectrum of independent electrons, raised by that much, where α is 100,000 to 400,000 cm⁻¹."], "density_g_per_cm3": {"mean": 4.104, "standard_error": 0.033, "cells": 6}, "youngs_modulus_gpa": {"mean": 19.32, "standard_error": 0.664, "cells": 6}, "refractive_index": {"mean": 2.948, "standard_error": 0.036, "cells": 4}, "static_dielectric_constant": {"mean": 12.716, "standard_error": 0.672, "cells": 4}, "tauc_gap_ev": {"mean": 1.033, "standard_error": 0.095, "cells": 4}, "mean_coordination": {"mean": 2.67, "standard_error": 0.013, "cells": 6}, "mean_bond_length_angstrom": {"mean": 2.427, "standard_error": 0.003, "cells": 6}, "formation_energy_ev_per_atom": {"mean": -0.11, "standard_error": 0.004, "cells": 6}, "reuss_lower_bound_on_youngs_modulus_gpa": 15.783, "neighbours": {"As": {"As": {"number": 0.429, "median_distance_angstrom": 2.508}, "Ge": {"number": 0.643, "median_distance_angstrom": 2.488}, "S": {"number": 0.69, "median_distance_angstrom": 2.276}, "Te": {"number": 1.262, "median_distance_angstrom": 2.644}}, "Ge": {"As": {"number": 0.15, "median_distance_angstrom": 2.488}, "Ge": {"number": 0.256, "median_distance_angstrom": 2.506}, "S": {"number": 2.167, "median_distance_angstrom": 2.248}, "Te": {"number": 1.267, "median_distance_angstrom": 2.621}}, "S": {"As": {"number": 0.138, "median_distance_angstrom": 2.276}, "Ge": {"number": 1.857, "median_distance_angstrom": 2.248}}, "Te": {"As": {"number": 0.315, "median_distance_angstrom": 2.644}, "Ge": {"number": 1.357, "median_distance_angstrom": 2.621}, "Te": {"number": 0.488, "median_distance_angstrom": 2.78}}}, "spectrum": {"note": "Near and below the gap it includes the defect states that so fast a quench leaves.", "photon_energy_ev": [0.5, 1.0, 1.5, 2.0, 2.5, 3.0, 3.5, 4.0], "epsilon_2": [0.0, 0.148, 1.898, 3.947, 5.493, 6.762, 7.524, 7.84]}, "notes_on_the_results": {"remarks": ["HSE06's highest filled and lowest empty levels at Γ, which may be a defect's, lie 1.12, 0.86, 0.98, 1.10 eV apart in the cells. It puts the six levels on each side of the gap 0.45 eV further apart, on average, than r²SCAN does.", "The cells' own indices are 2.974, 3.038, 2.880, 2.899, and those cells' mean density is 4.102 g/cm³."]}, "run_times": ["melt and quench on a learned NEP in LAMMPS, and an anneal on PET-MAD-S 1.6, 6 runs (99 to 101 atoms): 911 to 1,229 s each on 4 vCPUs (AMD EPYC).", "r²SCAN+rVV10 relaxation in VASP, 6 runs (99 to 101 atoms): 568 to 1,774 s each on 16 vCPUs (AMD EPYC, Intel Xeon).", "r²SCAN response to a field in VASP, 4 runs (99 to 101 atoms): 1,938 to 3,094 s each on 16 vCPUs (AMD EPYC).", "r²SCAN+rVV10 force constants in VASP, 4 runs (99 to 101 atoms): 505 to 975 s each on 16 vCPUs (AMD EPYC).", "r²SCAN+rVV10 elastic constants in VASP, 6 runs (99 to 101 atoms): 833 to 1,406 s each on 16 vCPUs (AMD EPYC, Intel Xeon).", "HSE06 levels in VASP, 4 runs (99 to 101 atoms): 183 to 191 s each on 16 vCPUs (AMD EPYC, Intel Xeon).", "r²SCAN optical spectrum in VASP, 4 runs (99 to 101 atoms): 649 to 965 s each on 16 vCPUs (AMD EPYC, Intel Xeon)."]}